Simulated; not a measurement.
{"formula": "Mg3Pd", "space_group": "Pnma", "property": "optical response and colour of a metal", "method": {"name": "r²SCAN", "program": "dft", "known_error": "In our tests on 21 metals, its reflectance near 633 nm missed the measured one by 4 percentage points in the median, but by 19 to 28 in copper, TiN and AuAl₂, and in an earlier test by 38 in VN."}, "notes": ["The spectrum is that of independent particles, without local fields or spin–orbit coupling. The free electrons' damping isn't calculated, but taken as 0.1 eV. The transitions between bands are smeared by 0.1 eV, and their lifetimes, which would smooth peaks and dips, are left out.", "A reflectance is a flat surface's at normal incidence, and the colour is that of its mirror reflection in daylight. They and ε are means over polarisations. The film is free-standing and has that mean ε, and the sunlight is AM1.5G. The sphere is far smaller than the wavelength, and a value for a range is a mean over photon energy.", "The lowest plasmon is taken as the first energy at which ε₁ rises through zero with an ε₂ under 2, or under 5 if that zero is sharp. The strongest peak of energy loss can lie far higher. Over 8 eV ε₁ often grazes zero, so the plasmon can be many eV wide, and another zero could have counted. Its energy hasn't been tested against measurement."], "caution": "The crystal's structure or ground state is in some doubt; see the notes after the results.", "values": {"unscreened_plasma_energy_of_free_electrons_eV": 5.78, "least_unscreened_plasma_energy_over_polarisations_eV": 5.1, "polarisation_of_plasmon_and_onset": "along b", "lowest_plasmon_eV": 9.91, "interband_onset_eV": null, "reflectance_percent": {"450 nm": 79, "550 nm": 83, "633 nm": 83, "650 nm": 84}, "permittivity_at_633_nm": {"ε1": -21, "ε2": 10}, "interband_ε2": {"0.5 eV": 112, "0.75 eV": 58, "1 eV": 44, "1.25 eV": 28, "1.5 eV": 19, "2 eV": 9.3, "3 eV": 3.6, "5 eV": 2.6}, "plasmonic_quality_−ε1/ε2_at_633_nm": 2.0, "colour_CIELAB": {"L*": 93, "a*": -1, "b*": 3, "C*": 3}, "sunlight_absorbed_by_an_opaque_piece_percent": 17, "daylight_through_a_10_nm_film_percent": 33, "width_of_hyperbolic_range_eV": 0.0, "absorption_of_a_small_sphere_in_water_um2_per_um3": {"400 to 700 nm": 18, "700 to 1350 nm": 2.1}, "mean_interband_ε2_from_800_to_2500_nm": 46}, "structure": {"cell": {"a": 7.29, "b": 8.157, "c": 5.341}, "sites": [["Mg", "4c", 0.0292, 0.25, 0.1048], ["Mg", "8d", 0.1707, 0.0569, 0.6219], ["Pd", "4c", 0.3736, 0.25, 0.9149]], "relaxed_in": "r²SCAN", "starting_structure": "a guess, made by putting other elements into another crystal's structure, and relaxing or resizing it with learned potentials"}, "ground_state": {"method": "r²SCAN", "program": "dft", "energy_above_hull_meV_per_atom": 16, "magnetic_order": "none"}, "notes_on_the_results": {"notes": ["The free electrons' plasma energy is 5.78 eV (6.0 along a, 6.2 along b and 5.1 along c). The plasmon is given for light polarised along b, where the crystal conducts best. With the transitions between bands, the lowest plasmon lies at 9.91 eV, where that polarisation's ε₁ rises through zero and ε₂, with the free electrons' part, is 0.91.", "For light polarised along b, the ε₂ of the transitions between bands is already over 1 at 0.3 eV, the lowest energy that is looked at, so no onset is given. A clear window, in which it stays under 1 just above the plasmon, is looked for only where the plasmon lies under 5 eV.", "At 633 nm, depending on the polarisation, it reflects 87% along a, 84% along b and 79% along c, a contrast of 8 points.", "The absorption of a small sphere of it in water has no strong, clear peak between 0.5 and 5 eV, but rises to 191 μm² per μm³ by 5 eV. The sphere's plasmon needs ε₁ near −3.5 and a small ε₂.", "The remaining notes are on the crystal's structure and ground state.", "Another structure of this formula, a measured one (COD 8102899) in space group P6_3cm, lies 13 meV per atom below the crystal."]}, "run_times": {"this_property": ["r²SCAN single point with independent-particle optics (16 atoms, 200 k-points, 100-point k-mesh for the optics, 210 bands, k·p interpolation between the k-points): 61 s on 16 vCPUs (Intel Xeon)."]}}